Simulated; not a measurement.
{"property": "capture of carriers at a defect's level", "host": "zinc-blende AlAs", "formula": "AlAs", "space_group": "F-43m", "defect": "a vacancy of Al", "symbol": "v_Al", "level": "(-2/-3)", "series": ["Capture at the levels of v_Al in zinc-blende AlAs", "Capture at the (-2/-3) level of v_Al in zinc-blende AlAs, alone and with a neighbouring defect", "Capture at the (-2/-3) level of defects on a site of Al in zinc-blende AlAs", "Capture at the (-2/-3) level of a vacancy on a cation's site, in several hosts"], "method": "Every value is calculated by DFT, and not measured, in our plane-wave PAW DFT code. Each is under its method's name: the screened hybrid HSE06; DD-r²SCAN, which is r²SCAN with a share of 1/ε∞ = 0.121 of unscreened exact exchange; the middle-range hybrid HISS; or plain r²SCAN, whose gap is too narrow. The cell has 216 sites, on r²SCAN's lattice, with a shifted 2×2×2 k-mesh and smooth cutoffs centred on 300 eV (HSE06 and HISS) and 360 eV (DD-r²SCAN and r²SCAN). The defect's runs and the band edges take large frozen cores for As. Each charge's start came from a search of many sites, shapes and spins in r²SCAN and HSE06, on an earlier build. HSE06 relaxed those starts. To find two states that a downhill path joins, one charge's structure is then given the other charge and relaxed. Each method relaxed both states at those spins, and followed each along the line through the minima, with closed shells kept unpolarised. Lower electronic states were searched for at both minima's structures, and not at the other points. The points take a looser SCF tolerance than the default, which moved a test's energy by under 0.2 meV. Where the carrier leaves its orbital on the defect, the difference of the two curves is extended as a straight line. Levels have Kumagai and Oba's correction (Phys. Rev. B 89, 195205), and count from that method's own band edges. The ions beyond the cell are added, as a second vibration that a point charge displaces, to the relaxation energies, Huang–Rhys factors, light, barriers and cross-sections. Cross-sections follow Alkauskas, Yan and Van de Walle (Phys. Rev. B 90, 075202), on each method's anharmonic curves. All take HSE06's electron–phonon coupling with the bands within 26 meV of the edge, uncorrected for the cell's charge, and a point charge's Sommerfeld factor at HSE06's harmonic mean mass. That analysis is by our own code. There is no spin–orbit coupling, dispersion term, vibrational entropy or narrowing of the gap by vibrations.", "lab_check": {"result": "This kind missed most of the marks that were set before it was compared with measurements. Only its levels passed. The figures are HSE06's, mostly for Si, Ge and GaN, and no gate oxide or silicon nitride was checked.", "levels": "Passed in HSE06 and DD-r²SCAN, and missed in the other two. 55 of 57 were found, and missed by 0.13 eV on average (10% of the gap), and by up to 0.67. DD-r²SCAN's missed by 0.13, HISS's by 0.18 and r²SCAN's by 0.28. Differences within a host missed by 0.14 eV, which is 90% of their mean size, though those over 0.2 eV had the right sign in 93% of pairs. The only three in oxides (Ga₂O₃ and ZnO) were all about 0.4 eV too shallow (34 to 71% of their depth). HSE06's gaps of GaN and AlN are 8% too narrow, and the other hybrids' 5 to 16% too wide. Oxides' gaps may be further off.", "relaxation_energies": "Missed. 20 were too large by 0.17 eV on average (53% of the measured mean), as an offset and not a factor, and the other hybrids' were larger still. In GaN about 0.07 eV of that comes from how the measured ones are defined. Changes within a host were good to 28%, and those over 0.1 eV had the right sign in 96% of pairs. Ten phonon energies were 37% too low, largely as they leave out the ions beyond the cell.", "light": "Missed. All 16 energies were too low, by 0.45 eV on average (17%; DD-r²SCAN's missed by 12% and HISS's by 11%) and by up to 1.3 in ZnO, though changes over 0.2 eV within a host all had the right sign. Ten widths in GaN were within 11% on average, but their order was unreliable.", "cross_sections": "Missed badly. 30 of 44 got a value. The 16 that release under three times their relaxation energy were off by a median factor of 10, and by up to 10⁵. The other 14 were off by a median factor of about 6,000, and by up to 10¹⁰ or more, nearly all too low, as were all 7 at attractive centres.", "barriers": "Missed. The cross-sections' own had a value for only 11, which missed by 0.02 eV on average, or as much as their size. Of the 16 classical barriers on the curves, 8 were under 0.1 eV, and the rest were 0.12 to 2.3 eV. So a high barrier or a small cross-section here doesn't show that the real capture is slow."}, "known_error": "A random sample, of 69 levels of 25 defects, was repeated in HSE06 in a cell about twice as large, at one k-point. In gaps over 2 eV the levels moved by 0.3% of the gap on average, the relaxation energies by 1.5% of their mean and the barriers by 5% of theirs. In narrower gaps those were 1.3%, 7% and 27%, the last mostly in a few cases. Cross-sections typically moved under twofold, but at worst by over 10⁵ (in Ge). By the later, fuller set of those repeats, about one in nine distances between the minima, and one in seven Huang–Rhys factors, moved by 10% or more. Searching 26 crossings in all coordinates changed their barriers by about 20% of their mean, and lowered 5 by over 0.1 eV. In a small cell, VASP's HSE06 repeated 172 sums of the two relaxation energies to 0.3% of their mean in the wider gaps, and to 0.5% in the narrower. In one more it ended in another electronic state, and was 55% higher. A barrier that rests on an extended curve is rough. Searching 61 defects again, with three times the random moves, found a lower state at 7 of their 183 stable charges (4%).", "definitions": "Q is the mass-weighted distance along the straight line from the higher charge's minimum (x = 0) to the lower's (x = 1). A charge's relaxation energy is its energy at the other's structure above its own minimum. Its phonon energy is from the cell's curvature along Q about that minimum, and its Huang–Rhys factor counts the phonons in its relaxation. A barrier on the curves is the least classical energy at which the two states meet, with the carrier at its band's edge. Tunnelling or a crossing off the line can make a real activation energy far lower, and a repulsive centre's field adds to it. Marcus's is (released − λ)²/4λ, for the mean relaxation energy λ, where the two are within twofold. A capture is inverted if it releases more than the final charge's relaxation energy. Light's energies are vertical ones, between the level and that band's edge. They're given where they lie in the gap and both charges keep the carrier on the defect, and don't show that it glows. A width is at half height, for a Gaussian. It takes one vibration along the line for all those in the cell, and so is narrower than they would give wherever soft and stiff ones both take part. A cross-section is for direct capture by many phonons alone, into one final structure, and is the coefficient over √(3kT/m), with the density-of-states mass. It leaves out capture through excited or hydrogen-like states, other vibrations, Auger capture and light, so a real one can be far larger. The carrier is taken to be in its band, though many oxides trap holes by themselves. A host's atom between the sites, with an empty site beside it, has sometimes just swung aside by about 1 Å, with its bonds whole. A small v is a vacancy.", "notes_with_values_in_HSE06_unless_they_name_another_method": ["Some of these results are doubtful; see the notes after them."], "band_gap_eV": {"HSE06": 2.08, "DD-r²SCAN": 2.35, "HISS": 2.38, "r²SCAN": 1.81}, "level_above_valence_band_eV": {"HSE06": 1.36, "DD-r²SCAN": 1.5, "HISS": 1.63, "r²SCAN": 1.18}, "distance_between_the_minima_u½Å": {"HSE06": 3.38, "DD-r²SCAN": 3.29, "HISS": 3.46, "r²SCAN": 2.95}, "longest_move_of_an_atom_Å": {"HSE06": 0.29, "DD-r²SCAN": 0.29, "HISS": 0.31, "r²SCAN": 0.24}, "part_of_each_relaxation_energy_from_ions_beyond_the_cell_eV": 0.03, "states": [{"charge": -2, "net_spin_μB": 1, "structure_in_HSE06": "A 4-fold site of Al is empty.", "relaxation_is_a_rough_one_from_an_extended_curve_in": "r²SCAN", "relaxation_energy_eV": {"HSE06": 0.28, "DD-r²SCAN": 0.3, "HISS": 0.35, "r²SCAN": 0.25}, "phonon_energy_meV": {"HSE06": 15, "DD-r²SCAN": 16, "HISS": 16, "r²SCAN": 15}, "Huang_Rhys_factor": {"HSE06": 18.0, "DD-r²SCAN": 18.0, "HISS": 20.0, "r²SCAN": 15.0}}, {"charge": -3, "net_spin_μB": 0, "structure_in_HSE06": "A 4-fold site of Al is empty.", "relaxation_energy_eV": {"HSE06": 0.36, "DD-r²SCAN": 0.36, "HISS": 0.4, "r²SCAN": 0.3}, "phonon_energy_meV": {"HSE06": 15, "DD-r²SCAN": 16, "HISS": 16, "r²SCAN": 16}, "Huang_Rhys_factor": {"HSE06": 22.0, "DD-r²SCAN": 22.0, "HISS": 24.0, "r²SCAN": 18.0}}], "electron_capture": {"reaction": "v_Al(-2) + e⁻ → v_Al(-3)", "centre": "repulsive", "energy_released_eV": {"HSE06": 0.72, "DD-r²SCAN": 0.85, "HISS": 0.75, "r²SCAN": 0.63}, "barrier_on_the_curves_eV": {"HSE06": 0.09, "HISS": 0.08, "r²SCAN": 0.08}, "Marcus's_barrier_eV": {"HSE06": 0.13, "DD-r²SCAN": 0.2, "HISS": 0.09, "r²SCAN": 0.11}, "emitted_light_eV": {"HSE06": 0.37, "DD-r²SCAN": 0.48, "HISS": 0.35, "r²SCAN": 0.33}, "its_width_at_0_K_eV": {"HSE06": 0.19, "DD-r²SCAN": 0.2, "HISS": 0.2, "r²SCAN": 0.19}, "absorbed_light_that_frees_the_carrier_eV": {"HSE06": 1.0, "DD-r²SCAN": 1.14, "HISS": 1.09}, "direct_multiphonon_cross_section_at_300_K_cm²": {"HSE06": 1.1e-20, "DD-r²SCAN": 1.6e-21, "HISS": 1.2e-20, "r²SCAN": 1.4e-20}, "its_range_among_the_hybrids_in_decades": 0.9, "in_HSE06": {"coupling_eV_per_u½Å": 0.0051, "coupling_taken_at": "v_Al(-2)", "Sommerfeld_factor_at_300_K": 0.00057, "coefficient_at_300_K_cm³_per_s": 2.1e-13, "cross_section_cm²": {"150 K": 1.6e-22, "450 K": 6.9e-20}, "its_activation_energy_near_300_K_eV": 0.13}}, "hole_capture": {"reaction": "v_Al(-3) + h⁺ → v_Al(-2)", "centre": "attractive", "energy_released_eV": {"HSE06": 1.36, "DD-r²SCAN": 1.5, "HISS": 1.63, "r²SCAN": 1.18}, "barrier_rests_on_an_extended_curve_in": "HSE06, DD-r²SCAN, HISS and r²SCAN", "barrier_on_the_curves_eV": {"r²SCAN": "0.7 to 1.9, by where the extension begins"}, "Marcus's_barrier_eV": {"HSE06": 0.86, "DD-r²SCAN": 1.04, "HISS": 1.06, "r²SCAN": 0.75}, "emitted_light_eV": {"HSE06": 1.08, "DD-r²SCAN": 1.2, "HISS": 1.28}, "its_width_at_0_K_eV": {"HSE06": 0.15, "DD-r²SCAN": 0.15, "HISS": 0.17}, "absorbed_light_that_frees_the_carrier_eV": {"HSE06": 1.72, "DD-r²SCAN": 1.86, "HISS": 2.03, "r²SCAN": 1.48}, "doubts_on_the_cross_section": "In HSE06 the capture releases over three times its relaxation energy, where one vibration gives far too little, and other routes usually take over. An attractive centre often captures much faster through its hydrogen-like states.", "direct_multiphonon_cross_section_at_300_K_cm²": {"HSE06": "under 1e-24", "DD-r²SCAN": "under 1e-24", "HISS": "under 1e-24"}, "in_HSE06": {"coupling_eV_per_u½Å": 0.017, "coupling_taken_at": "v_Al(-2)", "Sommerfeld_factor_at_300_K": 24.0}}, "agreement_between_methods": {"the_level_lies": {"in the gap's upper half": "HSE06, DD-r²SCAN, HISS and r²SCAN"}, "the_lower_barrier_on_the_curves_is": {"the electron's": "HSE06, DD-r²SCAN and HISS"}, "the_electron's_capture_is": {"inverted": "HSE06, DD-r²SCAN, HISS and r²SCAN"}, "the_hole's_capture_is": {"inverted": "HSE06, DD-r²SCAN, HISS and r²SCAN"}, "range_of_λ_among_the_hybrids_as_percent_of_its_mean": 16}, "atoms_in_HSE06": {"orbital_that_takes_the_carrier": "By Löwdin's projections at x = 0.5 and one k-point, which can make like atoms differ, it has 52% on As4 (mostly p), and 6% on the half of the atoms that is furthest from the defect.", "bonds_and_near_distances_that_change_most_Å_from_-2_to_-3": ["As4–As3 3.842 → 3.633", "As4–As2 3.841 → 3.633", "As4–As1 3.841 → 3.634", "Al1–As4 2.454 → 2.409", "Al2–As4 2.454 → 2.409", "Al3–As4 2.454 → 2.409", "As5–Al1 2.454 → 2.491", "Al2–As7 2.454 → 2.491", "As6–Al1 2.454 → 2.491"], "shortest_distances_between_a_vacancy's_neighbours_Å": ["As–As 3.64 → 3.63 (4.02 in the perfect crystal)", "As–As 3.64 → 3.63 (4.02 in the perfect crystal)", "As–As 3.64 → 3.63 (4.02 in the perfect crystal)", "As–As 3.84 → 3.63 (4.02 in the perfect crystal)", "As–As 3.84 → 3.63 (4.02 in the perfect crystal)", "As–As 3.84 → 3.63 (4.02 in the perfect crystal)"], "columns": "atom | place at x = 0, in Å from the defect's middle | move to x = 1, in Å | moments at x = 0 and 1, in μB | Bader charges likewise", "nearest_atoms": ["As1 | 1.26 1.26 1.32 | 0.02 0.02 -0.03 | 0.03 0.00 | -1.87 -1.87", "As2 | 1.26 -1.32 -1.26 | 0.02 0.03 -0.02 | 0.03 0.00 | -1.87 -1.87", "As3 | -1.32 1.26 -1.26 | 0.03 0.02 -0.02 | 0.03 0.00 | -1.87 -1.87", "As4 | -1.46 -1.46 1.46 | 0.17 0.17 -0.17 | 0.58 0.00 | -1.49 -1.87", "Al1 | -2.82 0.05 2.82 | 0.06 -0.14 -0.06 | 0.03 0.00 | 2.06 2.04", "Al2 | -2.82 -2.82 -0.05 | 0.06 0.06 0.14 | 0.03 0.00 | 2.06 2.04", "Al3 | 0.05 -2.82 2.82 | -0.14 0.06 -0.06 | 0.03 0.00 | 2.06 2.04", "As5 | -1.40 1.45 4.25 | -0.02 -0.04 -0.03 | 0.00 0.00 | -2.07 -2.07", "As6 | -4.25 1.45 1.40 | 0.03 -0.04 0.02 | 0.00 0.00 | -2.07 -2.07", "As7 | -1.40 -4.25 -1.45 | -0.02 0.03 0.04 | 0.00 0.00 | -2.07 -2.07"]}, "curves_in_HSE06": {"columns": "x | Q in u½Å | the cell's energy in eV above its own minimum, of v_Al(-2) | of v_Al(-3). Brackets mark a point that the curve leaves out, as one charge's electrons are changing their state there or before it, and a dash one that wasn't obtained.", "points": ["-2.74 | -9.26 | 2.587 | (3.899)", "-2.01 | -6.80 | 1.395 | (2.704)", "-1.35 | -4.55 | 0.612 | (1.735)", "-0.71 | -2.39 | 0.162 | 0.948", "0.00 | 0.00 | 0.000 | 0.327", "0.25 | 0.84 | 0.018 | 0.184", "0.50 | 1.69 | 0.069 | 0.081", "0.75 | 2.53 | 0.148 | 0.020", "1.00 | 3.38 | 0.252 | 0.000", "1.66 | 5.60 | (0.395) | 0.138", "2.37 | 8.01 | – | 0.598", "3.10 | 10.48 | – | 1.392", "3.89 | 13.14 | – | 2.567"]}, "host_crystal": {"primitive_cell_Å": ["2.8394 -2.8394 0.0000", "-2.8394 0.0000 -2.8393", "2.8394 2.8394 0.0000"], "supercell_matrix": [[-3, -6, -3], [-3, 0, 3], [-3, 0, -3]], "nearest_image_Å": 17, "means_over_directions_in_r²SCAN": {"optical_permittivity": 8.26, "static_permittivity": 10.3, "mean_longitudinal_optical_phonon_meV": 49}, "masses_of_one_band_and_valley_in_HSE06": {"electron": {"density_of_states": 0.35, "harmonic_mean": 0.31}, "hole": {"density_of_states": 0.94, "harmonic_mean": 0.25}}}, "notes_on_the_results": {"notes_with_values_in_HSE06_unless_they_name_another_method": ["In r²SCAN the range of the hole's barrier includes an extension from a point at which two orbitals seem to mix, which tends to be too high.", "In r²SCAN the curves leave out one or more points at or between the minima, from where the energy or slope breaks from their trend, so barriers beyond that are less sure."]}, "run_times": ["HSE06 relaxation and search for lower electronic states in our DFT code, 3 runs (215 atoms): 26 to 33 s each on one H100.", "HSE06 in our DFT code: both charges' relaxations, the points of both curves, and the searches for lower electronic states (215 atoms): 326 s on one H100.", "HSE06 relaxation of the perfect supercell, and band edges in the primitive cell, in our DFT code (216 atoms): 13 s on one H100.", "HSE06 electron–phonon couplings with the band edges in our DFT code (215 atoms): 178 s on one H100.", "DD-r²SCAN in our DFT code: both charges' relaxations, the points of both curves, and the searches for lower electronic states (215 atoms): 493 s on one H100.", "DD-r²SCAN relaxation of the perfect supercell, and band edges in the primitive cell, in our DFT code (216 atoms): 24 s on one H100.", "HISS in our DFT code: both charges' relaxations, the points of both curves, and the searches for lower electronic states (215 atoms): 315 s on one H100.", "HISS relaxation of the perfect supercell, and band edges in the primitive cell, in our DFT code (216 atoms): 28 s on one H100.", "r²SCAN in our DFT code: both charges' relaxations, the points of both curves, and the searches for lower electronic states (215 atoms): 1,889 s on 32 vCPUs (AMD EPYC).", "r²SCAN relaxation of the perfect supercell, and band edges in the primitive cell, in our DFT code (216 atoms): 75 s on 32 vCPUs (Intel Xeon)."]}